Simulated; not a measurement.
{"formula": "Tl2Pt3SnS6", "space_group": "P-3m1", "property": "refractive index and optical absorption", "method": {"name": "r²SCAN by independent particles, moved to HSE06's gap, without excitons, local fields, phonons or spin–orbit coupling", "program": "dft", "known_error": "In our tests on 54 crystals with direct gaps over 1.2 eV, it missed the refractive index measured below the gap by 3% on average, while Abbe numbers were about a quarter too high, and absorption near the edge was often only half the measured."}, "notes": ["If p, d or f levels of Tl and Pt form a band edge, spin–orbit coupling mixes them, which can brighten a weak or forbidden transition, though not one that parity forbids.", "The onsets share the error of HSE06's gap. In our tests on nine compounds of Pd, Pt or Ir without moments, none an oxide, fluoride or chloride, HSE06 missed the measured gap by 0.3 eV on average, either way.", "The remaining notes are on the crystal's structure and ground state.", "The gap in r²SCAN is typically 20 to 30% too narrow, by our tests."], "caution": "Some of these results are doubtful; see the notes after them.", "values": {"refractive_index_at_long_wavelengths": 3.02, "electronic_permittivity": 9.12, "refractive_index_at_589_nm": 3.65, "refractive_index_at_589_nm_by_polarisation": {"across c": 3.55, "along c": 3.85}, "birefringence_at_long_wavelengths": 0.088, "birefringence_at_589_nm": 0.297, "abbe_number": null, "onset_of_direct_absorption_at_1_per_μm_eV": 2.13, "onset_above_band_gap_eV": 0.34, "onset_of_direct_absorption_at_10_per_μm_eV": 2.41, "direct_absorption_at_589_nm_per_μm": 0.76, "efficiency_of_an_ideal_solar_cell_0.5_μm_thick_by_direct_absorption_percent": 18.1}, "structure": {"cell": {"a": 7.273, "c": 6.17}, "sites": [["Tl", "2d", "1/3", "2/3", 0.3702], ["Pt", "3e", 0.5, 0, 0], ["Sn", "1a", 0, 0, 0], ["S", "6i", 0.1803, 0.8197, 0.8029]], "relaxed_in": "r²SCAN", "starting_structure": "a calculated one, made by putting other elements into a structure from the Materials Project or the Crystallography Open Database and relaxing it with the learned potential PET-OMat"}, "ground_state": {"method": "r²SCAN", "program": "dft", "energy_above_hull_meV_per_atom": 0, "magnetic_order": "none"}, "notes_on_the_results": {"notes": ["Every transition is moved up by 0.57 eV, which makes the least direct gap 1.88 eV, as in HSE06. The band gap in HSE06 is 1.79 eV, and without phonons nothing is absorbed between the two.", "The transition across r²SCAN's least direct gap, at H, is weak: its Kane energy 2|p|²/m is 0.04 eV, as a mean over polarisations (0.06 across c and 0.00 along c). That is summed over the 2 transitions within about 0.03 eV of the lowest. The first transition at that point whose mean Kane energy is 1 eV or more lies 1.01 eV higher.", "The polarisations' onsets lie close together: their spread, from where one reaches 1 per μm to where all do, is 0.04 eV.", "Up to 9 eV, the mean ε₂, smoothed by 0.1 eV, has a peak of 14 at 4.0 eV.", "Light of 589 nm lies above the direct gap, so the index there is the real part of a complex one, which we haven't tested and which can change fast with the wavelength. The mean index rises by 0.3794 from 656 to 486 nm, for an Abbe number of 7.0, which doesn't count, since the crystal absorbs at or near those wavelengths.", "Sunlight (AM1.5G) offers 20.0 mA/cm² above the band gap of 1.79 eV, of which a film 500 nm thick on a mirror, with no reflection at its front, absorbs 13.3 by direct transitions. With only the radiative loss of a perfect absorber with that gap, a film's efficiency would be 18.1%.", "Spin–orbit coupling, which is left out, narrows the least direct gap by 0.06 eV, and may move the onsets by as much."]}, "run_times": {"this_property": ["HSE06 single point with band energies (12 atoms, 80 k-points, bands at 6 k-points): 45 s on 16 vCPUs (AMD EPYC).", "r²SCAN single point with independent-particle optics (12 atoms, 80 k-points, 133 bands, k·p interpolation between the k-points): 84 s on 4 vCPUs (Intel Xeon).", "r²SCAN single point with independent-particle optics (12 atoms, 80 k-points, 1 k-point for the optics, 33 empty bands): 27 s on 4 vCPUs (Intel Xeon).", "Together these used 19 vCPU-minutes."]}}